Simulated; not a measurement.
{"formula": "RbNaYCl5", "space_group": "C2/c", "property": "band gap", "method": {"name": "HSE06, without phonons or spin–orbit coupling, but for the values that name the coupling", "program": "dft"}, "values": {"band_gap_eV": 6.26, "gap_type": "direct", "valence_top_at": "Γ", "conduction_bottom_at": "Γ", "least_direct_gap_eV": 6.26, "band_gap_with_spin_orbit_eV": 6.26}, "structure": {"cell": {"a": 8.403, "b": 12.561, "c": 9.762, "beta": 106.61}, "sites": [["Rb", "4e", 0, 0.3506, 0.25], ["Na", "4e", 0, 0.6747, 0.25], ["Y", "4a", 0, 0, 0], ["Cl", "4e", 0, 0.0839, 0.25], ["Cl", "8f", 0.1101, 0.188, 0.5978], ["Cl", "8f", 0.1894, 0.4416, 0.9624]], "relaxed_in": "r²SCAN+rVV10", "starting_structure": "a calculated one from the Alexandria database"}, "ground_state": {"method": "r²SCAN+rVV10", "program": "dft", "energy_above_hull_meV_per_atom": 61, "band_gap_eV": 5.33, "magnetic_order": "none"}, "notes_on_the_results": {"notes": ["Spin–orbit coupling doesn't change the gap in r²SCAN on this structure, and so is taken not to change HSE06's."], "on_the_method": {"known_error": "In our tests on 19 halides to which it gave over 6 eV, HSE06 was 2 eV narrower than the measured gap on average."}}, "run_times": {"this_property": ["HSE06 single point with band energies (16 atoms, 12 k-points, bands at 6 k-points): 25 s on 16 vCPUs (Intel Xeon).", "r²SCAN single point (16 atoms, 3×3×3 k-mesh): 13 s on 4 vCPUs (Intel Xeon).", "r²SCAN single point (16 atoms, 96 k-points): 15 s on 16 vCPUs (Intel Xeon).", "r²SCAN single point with band energies, 2 runs (16 atoms, 3×3×3 k-mesh): 4 s (bands at 31 k-points) and 14 s (bands at 55 k-points) on 16 vCPUs.", "r²SCAN single point with band energies (16 atoms, 3×3×3 k-mesh, bands at 17 k-points): 26 s on 4 vCPUs (Intel Xeon).", "r²SCAN+SOC single point with band energies (16 atoms, 3×3×3 k-mesh, with a search for the band edges over many further k-points): 24 s on 16 vCPUs (Intel Xeon).", "Together these used 24 vCPU-minutes.", "Of these, the runs added for a study of the band edges with spin–orbit coupling (methods run: r²SCAN, r²SCAN+SOC) used 18 vCPU-minutes.", "A calculation may also rest on runs that weren't added for it."]}}